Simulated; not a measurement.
{"formula": "Ca2SnS4", "space_group": "Pbam", "property": "Bader charges", "method": {"name": "r²SCAN, with Bader's analysis of the density", "program": "our DFT code", "known_error": "In our tests on over 100 crystals, our DFT code's and VASP's mean charges of an element differed by 0.01 e in the median, and by about 0.3 e at most, in perchlorates, where our DFT code's match a calculation with all the electrons."}, "notes": ["Sites are numbered by element in the order of the structure's list, and are given only where an element's atoms differ by 0.05 e or more.", "A Bader charge is not an oxidation state: in a salt it's usually smaller, and in an alloy it also counts how the atoms share the space.", "Our own script averages the atoms' charges, and gives any maximum of the density on a bond between two like atoms of a non-metal or metalloid to those atoms.", "The values leave out spin–orbit coupling.", "The remaining notes are on the crystal's structure and ground state.", "The gap in r²SCAN is typically 20 to 30% too narrow, by our tests."], "caution": "The crystal's structure or ground state is in some doubt; see the notes after the results.", "structure": {"cell": {"a": 7.079, "b": 11.453, "c": 3.948}, "sites": [["Ca", "4g", 0.0929, 0.3155, 0], ["Sn", "2b", 0, 0, 0.5], ["S", "4g", 0.2353, 0.0509, 0], ["S", "4h", 0.1254, 0.7971, 0.5]], "relaxed_in": "r²SCAN", "starting_structure": "a calculated one from the Alexandria database"}, "values": {"mean_charges_e": {"Ca": 1.53, "Sn": 1.71, "S": -1.19}, "charges_of_unlike_sites_e": {"S1": -1.16, "S2": -1.23}, "mean_basin_volumes_Å3": {"Ca": 13.6, "Sn": 15.0, "S": 29.5}}, "ground_state": {"method": "r²SCAN", "program": "our DFT code", "energy_above_hull_meV_per_atom": 20, "magnetic_order": "none"}, "notes_on_the_results": {"notes": ["The remaining notes are on the crystal's structure and ground state.", "Another structure of this formula, one from the Materials Project in space group Pnma, lies 19 meV per atom below the crystal."]}, "run_times": {"this_property": ["Our DFT code, r²SCAN single point with Bader charges (14 atoms, 120 k-points): 24 s on 4 vCPUs (AMD EPYC)."]}}